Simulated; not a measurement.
{"formula": "PdPt4Te8", "space_group": "R-3m", "property": "Bader charges", "method": {"name": "r²SCAN+rVV10, with Bader's analysis of the density", "program": "our DFT code", "known_error": "In our tests on over 100 crystals, our DFT code's and VASP's mean charges of an element differed by 0.01 e in the median, and by about 0.3 e at most, in perchlorates, where our DFT code's match a calculation with all the electrons."}, "notes": ["A Bader charge is not an oxidation state: in a salt it's usually smaller, and in an alloy it also counts how the atoms share the space.", "Our own script averages the atoms' charges, and gives any maximum of the density on a bond between two like atoms of a non-metal or metalloid to those atoms.", "Electrons between the atoms, as in an electride, count as an atom's unless the density has a maximum there.", "The values leave out spin–orbit coupling."], "structure": {"cell": {"a": 7.933, "c": 18.644}, "sites": [["Pd", "3a", 0, 0, 0], ["Pt", "3b", 0, 0, 0.5], ["Pt", "9d", 0.5, 0, 0.5], ["Te", "6c", 0, 0, 0.2428], ["Te", "18h", 0.1629, 0.8371, 0.0899]], "relaxed_in": "r²SCAN+rVV10", "starting_structure": "a calculated one from the Alexandria database"}, "values": {"mean_charges_e": {"Pd": -0.13, "Pt": -0.41, "Te": 0.22}, "mean_basin_volumes_Å3": {"Pd": 19.0, "Pt": 20.5, "Te": 29.7}}, "ground_state": {"method": "r²SCAN+rVV10", "program": "our DFT code", "energy_above_hull_meV_per_atom": 71, "magnetic_order": "none"}, "run_times": {"this_property": ["Our DFT code, r²SCAN+rVV10 single point with Bader charges (13 atoms, 7×7×7 k-mesh): 21 s on 16 vCPUs (Intel Xeon)."]}}